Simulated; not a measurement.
{"formula": "MnCo4Ga3", "space_group": "Pmmm", "property": "plasma frequency and Fermi velocity", "method": {"name": "r²SCAN", "program": "The DFT code and BoltzTraP2 26.3.1", "known_error": "In our tests on 28 metals, its plasma frequencies missed the measured ones by 13% in the median and were mostly too high, most of all in the magnets Fe and FeSn, at 1.7 and 2.6 times the measured."}, "notes": ["BoltzTraP2 interpolated the bands from 892 irreducible k-points. The sums over the Fermi surface are at 300 K, without spin–orbit coupling. The plasma frequency is Drude's, unscreened. All electrons are taken to have one mean free path λ, which isn't calculated. Correlations that make electrons heavier are left out.", "These are the figures of the magnetic order that is given, and can change much with that order.", "The remaining notes are on the crystal's structure and ground state.", "r²SCAN puts the magnetic metals Cr, Fe and Co too low in energy beside many of their compounds, so one that has been made can seem unstable, most of all where that element is among its competing phases.", "r²SCAN can give a metal moments that are too large, or that the real one lacks, and can choose the wrong order."], "structure": {"cell": {"a": 2.946, "b": 3.997, "c": 7.98}, "sites": [["Mn", "1a", 0, 0, 0], ["Co", "1f", 0.5, 0.5, 0], ["Co", "1h", 0.5, 0.5, 0.5], ["Co", "2s", 0.5, 0, 0.255], ["Ga", "1c", 0, 0, 0.5], ["Ga", "2r", 0, 0.5, 0.2424]], "relaxed_in": "r²SCAN", "starting_structure": "a calculated one from the Alexandria database"}, "values": {"plasma_frequency_eV": 3.38, "rms_fermi_velocity_1e5_m_per_s": 3.91, "resistivity_times_mean_free_path_1e-16_ohm_m2": 18.1, "lowest_plasma_frequency_eV": 2.32, "highest_plasma_frequency_eV": 3.94, "resistivity_times_mean_free_path_along_best_axis_1e-16_ohm_m2": 13.3, "resistivity_times_mean_free_path_along_worst_axis_1e-16_ohm_m2": 42.4, "spin_polarisation_of_current_percent": 25}, "ground_state": {"method": "r²SCAN", "program": "dft", "energy_above_hull_meV_per_atom": 8, "magnetic_order": "ferrimagnetic"}, "notes_on_the_results": {"notes": ["The plasma frequency is 3.94 eV along a, 3.65 along b and 2.32 along c, with a root mean square of 3.38.", "The resistivity times λ is 13.3 × 10⁻¹⁶ Ω m² along a, 15.0 along b and 42.4 along c, with a harmonic mean of 18.1.", "The mean plasma frequency is 2.67 eV for the majority spin and 2.07 eV for the minority spin, which add in squares. In these sums the two spins have 0.24 and 0.09 states per eV and atom, with root-mean-square velocities of 3.64 and 4.52 × 10⁵ m/s. With one relaxation time, the current's spin polarisation is 25%, in favour of the majority spin.", "The remaining notes are on the crystal's structure and ground state.", "The crystal lies 8 meV per atom above another structure of this formula, one built by analogy with a form of NbCo₄Ga₃, in space group R-3m."]}, "run_times": {"this_property": ["r²SCAN single point with band energies, 6 runs (8 atoms, 936 k-points, spin-polarised): from 14 s (bands at 138 k-points) to 23 s (bands at 320 k-points) on 16 vCPUs (AMD EPYC), summing to 1.9 min.", "BoltzTraP2, band interpolation and Boltzmann transport, 3 runs (8 atoms, 11 bands): from 6 s (138 irreducible k-points) to 11 s (892 irreducible k-points) on 4 vCPUs (AMD EPYC), summing to 24 s.", "Together these used 32 vCPU-minutes."]}}